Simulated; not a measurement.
{"formula": "La4MnOSe6", "space_group": "P6_3mc", "property": "effective masses", "method": {"name": "r²SCAN without spin–orbit coupling or phonons, as the bare bands' conductivity masses, averaged over each edge's carriers at 300 K", "program": "The DFT code and BoltzTraP2 26.3.1", "known_error": "We have no test on magnets, whose masses depend strongly on the functional."}, "notes": ["A carrier's mass is the harmonic mean over directions.", "The distance to the next band is the least at one k-point, among the states within 0.1 eV of the edge.", "The moments are held in their order, which a real crystal may have lost at 300 K. Another order, even of nearly the same energy, can halve or double a heavy mass.", "The remaining notes are on the crystal's structure and ground state.", "r²SCAN can choose the wrong magnetic order, or give one to a crystal that really has none."], "caution": "The crystal's structure or ground state is in some doubt; see the notes after the results.", "structure": {"cell": {"a": 9.814, "c": 7.114}, "sites": [["La", "2b", "1/3", "2/3", 0], ["La", "6c", 0.1999, 0.8001, 0.4524], ["Mn", "2a", 0, 0, 0.2789], ["O", "2b", "1/3", "2/3", 0.3362], ["Se", "6c", 0.1247, 0.8753, 0.0552], ["Se", "6c", 0.47, 0.53, 0.7373]], "relaxed_in": "r²SCAN", "starting_structure": "a measured one from the Crystallography Open Database"}, "values": {"electron_mass_mₑ": 2.5, "electron_masses_by_direction_mₑ": {"in the ab plane": 3.3, "along c": 1.8}, "electron_density_of_states_mass_mₑ": 3.3, "effective_density_of_conduction_states_at_300_K_per_cm3": 1.5e+20, "conduction_bottom_at": "H", "distance_to_the_next_conduction_band_of_its_spin_eV": 0.0, "hole_mass_mₑ": 1.5, "hole_masses_by_direction_mₑ": {"in the ab plane": 1.5, "along c": 1.4}, "hole_density_of_states_mass_mₑ": 2.8, "effective_density_of_valence_states_at_300_K_per_cm3": 1.2e+20, "valence_top_at": "A", "distance_to_the_next_valence_band_of_its_spin_eV": 0.0}, "ground_state": {"method": "r²SCAN", "program": "dft", "energy_above_hull_meV_per_atom": 5, "magnetic_order": "antiferromagnetic"}, "notes_on_the_results": {"notes": ["Two bands of one spin meet at the valence top.", "The remaining notes are on the crystal's structure and ground state.", "Without a U, the gap in r²SCAN of a compound with moments on an open d shell can be several times too narrow."]}, "run_times": {"this_property": ["r²SCAN single point with band energies, 6 runs (24 atoms, 96 k-points, spin-polarised): from 71 s (bands at 24 k-points) to 7.3 min (bands at 320 k-points) on 16 vCPUs (AMD EPYC), summing to 26 min.", "BoltzTraP2, band interpolation and Boltzmann transport (24 atoms, 14 bands, 416 irreducible k-points): 14 s on 4 vCPUs (Intel Xeon).", "Together these used 6.9 vCPU-hours."]}}